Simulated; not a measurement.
{"formula": "C15H17N3O4S", "space_group": "P2_1", "property": "refractive index and optical absorption", "method": {"name": "r²SCAN+rVV10 by independent particles, moved to HSE06's gap, without excitons, local fields, phonons or spin–orbit coupling", "program": "dft", "known_error": "In our tests on three crystals of molecules or rare-gas atoms the refractive index was 6 to 9% too high, partly because their relaxed cells are denser than the measured ones."}, "notes": ["Local fields, which are strong in a molecule or a molecular ion, would lower the index most along its bonds, and can halve the birefringence, though they hardly changed a carbonate's.", "The onsets rest on HSE06's gap, which is too narrow in such crystals, and leave out excitons, which lower a real edge and so take back much of that error, or reverse it. In our two tests, that gap lay 0.3 and 0.4 eV above the measured edge of absorption.", "Coordinates of k are in the reciprocal axes of the conventional cell.", "The remaining notes are on the crystal's structure and ground state.", "In a crystal of molecules, the gap in r²SCAN+rVV10 was typically 35 to 45% narrower than by G₀W₀ in our tests."], "structure": {"cell": {"a": 8.487, "b": 7.266, "c": 12.714, "beta": 109.67}, "sites": [["C", "2a", 0.0263, 0, 0.037], ["C", "2a", 0.0706, 0.1634, 0.2421], ["C", "2a", 0.0828, 0.5807, 0.8161], ["C", "2a", 0.0858, 0.6682, 0.2536], ["C", "2a", 0.0971, 0.7448, 0.3556], ["C", "2a", 0.1039, 0.4999, 0.9193], ["C", "2a", 0.1775, 0.0837, 0.095], ["C", "2a", 0.1992, 0.1656, 0.1979], ["C", "2a", 0.2191, 0.5749, 0.7626], ["C", "2a", 0.2352, 0.6474, 0.2322], ["C", "2a", 0.2661, 0.7711, 0.7353], ["C", "2a", 0.3773, 0.4752, 0.833], ["C", "2a", 0.3811, 0.7692, 0.4152], ["C", "2a", 0.3835, 0.6979, 0.3134], ["C", "2a", 0.4589, 0.3144, 0.4938], ["H", "2a", 0.0101, 0.9315, 0.9583], ["H", "2a", 0.0334, 0.1277, 0.8062], ["H", "2a", 0.091, 0.2258, 0.3232], ["H", "2a", 0.0801, 0.5875, 0.5891], ["H", "2a", 0.1557, 0.8517, 0.6917], ["H", "2a", 0.2209, 0.4338, 0.9663], ["H", "2a", 0.2354, 0.5915, 0.1533], ["H", "2a", 0.2777, 0.0844, 0.0604], ["H", "2a", 0.3167, 0.2322, 0.2432], ["H", "2a", 0.3483, 0.7632, 0.6859], ["H", "2a", 0.3525, 0.3333, 0.8498], ["H", "2a", 0.383, 0.4105, 0.5228], ["H", "2a", 0.3829, 0.1903, 0.4669], ["H", "2a", 0.4323, 0.5446, 0.9132], ["H", "2a", 0.4683, 0.4749, 0.7895], ["H", "2a", 0.5023, 0.6804, 0.3002], ["H", "2a", 0.484, 0.3748, 0.4228], ["O", "2a", 0.0501, 0.2804, 0.4947], ["O", "2a", 0.2165, 0.1655, 0.6845], ["O", "2a", 0.2786, 0.9277, 0.8972], ["O", "2a", 0.5078, 0.9015, 0.8595], ["N", "2a", 0.1543, 0.4976, 0.6469], ["N", "2a", 0.2377, 0.7952, 0.4352], ["N", "2a", 0.3577, 0.8754, 0.8385], ["S", "2a", 0.0913, 0.2872, 0.6145]], "relaxed_in": "r²SCAN+rVV10", "starting_structure": "a measured one from the Crystallography Open Database"}, "values": {"refractive_index_at_long_wavelengths": 1.74, "electronic_permittivity": 3.01, "refractive_index_at_589_nm": 1.77, "refractive_index_at_589_nm_by_polarisation": {"along b": 1.63, "nearly perpendicular to the ab plane": 1.78, "at 7° from a": 1.9}, "birefringence_at_long_wavelengths": 0.241, "birefringence_at_589_nm": 0.271, "abbe_number": 27, "onset_of_direct_absorption_at_1_per_μm_eV": 3.91, "onset_above_band_gap_eV": 0.01, "onset_of_direct_absorption_at_10_per_μm_eV": 5.16, "direct_absorption_at_589_nm_per_μm": 0, "efficiency_of_an_ideal_solar_cell_0.5_μm_thick_by_direct_absorption_percent": 0.1}, "ground_state": {"method": "r²SCAN+rVV10", "program": "dft", "energy_above_hull_meV_per_atom": 296, "magnetic_order": "none"}, "notes_on_the_results": {"notes": ["Every transition is moved up by 0.96 eV, which makes the least direct gap 3.91 eV, as in HSE06. That is also its band gap.", "The transition across r²SCAN+rVV10's least direct gap, at the zone-boundary point k = (0, 0, 0.5), is weak: its Kane energy 2|p|²/m is 0.10 eV, as a mean over polarisations. The first transition at that point whose mean Kane energy is 1 eV or more lies 1.40 eV higher.", "The polarisations' onsets lie close together: their spread, from where one reaches 1 per μm to where all do, is 0.08 eV.", "Up to 11 eV, the mean ε₂, smoothed by 0.1 eV, has peaks of 0.42 at 4.1 eV, 2.7 at 5.5 eV and 6.0 at 6.1 eV.", "The remaining notes are on the crystal's structure and ground state.", "Its volume ends 5% smaller than in the measured structure from which it began. The calculation leaves out thermal and zero-point expansion."]}, "run_times": {"this_property": ["HSE06 single point with band energies (80 atoms, 12 k-points, bands at 7 k-points): 1.7 min on 32 vCPUs (Intel Xeon).", "r²SCAN+rVV10 single point with independent-particle optics (80 atoms, 24 k-points, 307 bands, k·p interpolation between the k-points): 1.8 min on 16 vCPUs (Intel Xeon).", "r²SCAN+rVV10 single point with independent-particle optics (80 atoms, 24 k-points, 1 k-point for the optics, 110 empty bands): 50 s on 16 vCPUs (Intel Xeon).", "Together these used 97 vCPU-minutes."]}}